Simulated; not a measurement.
{"formula": "YMg4Ga2", "space_group": "Cmmm", "property": "Bader charges", "method": {"name": "r²SCAN, with Bader's analysis of the density", "program": "our DFT code", "known_error": "In our tests on over 100 crystals, our DFT code's and VASP's mean charges of an element differed by 0.01 e in the median, and by about 0.3 e at most, in perchlorates, where our DFT code's match a calculation with all the electrons."}, "notes": ["A Bader charge is not an oxidation state: in a salt it's usually smaller, and in an alloy it also counts how the atoms share the space.", "Our own script averages the atoms' charges, and gives any maximum of the density on a bond between two like atoms of a non-metal or metalloid to those atoms.", "Electrons between the atoms, as in an electride, count as an atom's unless the density has a maximum there."], "values": {"mean_charges_e": {"Y": 1.62, "Mg": 0.97, "Ga": -2.58}, "mean_basin_volumes_Å3": {"Y": 18.7, "Mg": 12.3, "Ga": 39.8}, "electrons_outside_the_atoms_per_formula_unit": 0.36}, "structure": {"cell": {"a": 4.315, "b": 16.396, "c": 4.271}, "sites": [["Y", "2a", 0, 0, 0], ["Mg", "4i", 0, 0.3218, 0], ["Mg", "4j", 0, 0.1758, 0.5], ["Ga", "4j", 0, 0.4268, 0.5]], "relaxed_in": "r²SCAN", "starting_structure": "a calculated one from the Alexandria database"}, "ground_state": {"method": "r²SCAN", "program": "our DFT code", "energy_above_hull_meV_per_atom": 28, "magnetic_order": "none"}, "notes_on_the_results": {"notes": ["The density has maxima away from the nuclei, whose 0.36 electrons per formula unit belong to no atom.", "The basins leave out 2% of the cell, where the density is under 0.001 electrons per bohr³ or belongs to no atom."]}, "run_times": {"this_property": ["Our DFT code, r²SCAN single point with Bader charges (7 atoms, 540 k-points): 33 s on 4 vCPUs (AMD EPYC)."]}}